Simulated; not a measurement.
{"formula": "ScIrGe", "space_group": "P4/nmm", "property": "electric field gradients and quadrupole couplings", "method": {"name": "r²SCAN", "program": "dft", "known_error": "These runs use's own PAW data, which differ from the ground state's."}, "notes": ["The gradients are for atoms at rest. Vzz is the tensor's principal value of largest size. A coupling is the size of eQVzz/h, for the isotope's tabulated quadrupole moment Q (Stone, IAEA, INDC(NDS)-0833, 2021).", "Spin–orbit coupling is left out, which can move the gradients at and beside Ir. In our tests it moved some heavy elements' by next to nothing, and Bi's in Bi₂Se₃ by over half."], "caution": "Some of these results are doubtful; see the notes after them.", "values": {"sites": {"Sc": {"Vzz_1e21_V_per_m2": -2.69, "asymmetry": 0.0, "isotope": "45Sc", "quadrupole_coupling_size_MHz": 14.3, "highest_NQR_line_MHz": 3.07}, "Ir": {"Vzz_1e21_V_per_m2": -1.75, "asymmetry": 0.0, "Vzz_axis": "along c", "isotope": "191Ir", "quadrupole_coupling_size_MHz": 34.6, "highest_NQR_line_MHz": 17.3}, "Ge": {"Vzz_1e21_V_per_m2": -5.56, "asymmetry": 0.0, "isotope": "73Ge", "quadrupole_coupling_size_MHz": 26.4, "highest_NQR_line_MHz": 4.39}}}, "structure": {"origin_choice": 2, "cell": {"a": 4.04, "c": 6.464}, "sites": [["Sc", "2c", 0.25, 0.25, 0.3069], ["Ir", "2a", 0.75, 0.25, 0], ["Ge", "2c", 0.25, 0.25, 0.7562]], "relaxed_in": "r²SCAN", "starting_structure": "a guess, made by putting other elements into a known structure and scaling its cell"}, "ground_state": {"method": "r²SCAN", "program": "dft", "energy_above_hull_meV_per_atom": 128, "magnetic_order": "none"}, "notes_on_the_results": {"notes": ["By Löwdin's projections in the DFT code, Ir's d orbitals hold 8.04 electrons, and dxy + dx²−y² − (dxz + dyz)/2 − dz² is −0.07, with z along the axis of Vzz. These counts move charge from anions to cations, so they compare only between sites with like neighbours, and to about 0.03 electron. A positive imbalance makes Vzz more positive, but uneven p orbitals, which aren't counted, often outweigh it.", "The gradient at Ir is less sure than the known error says.", "At Sc and Ge, a coarser mesh of k-points may change the gradient by up to a quarter, or by 0.04 × 10²¹ V/m² where it is small.", "The remaining notes are on the crystal's structure and ground state.", "The crystal's relaxation moved far from the starting structure.", "The crystal lies 128 meV per atom above another structure of this formula, one from the Materials Project in space group Pnma."]}, "run_times": {"this_property": ["r²SCAN single point with electric field gradients (6 atoms, 3,600 k-points): 73 s on 4 vCPUs (Intel Xeon).", "r²SCAN single point with electric field gradients on a coarser k-mesh as a check (6 atoms, 1,694 k-points): 26 s on 4 vCPUs (Intel Xeon).", "r²SCAN single point (6 atoms, 810 k-points): 15 s on 4 vCPUs (Intel Xeon).", "Together these used 7.6 vCPU-minutes."]}}